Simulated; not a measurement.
{"formula": "Ba2Ag2Ga", "space_group": "C2/m", "property": "magnetic moments under pressure", "method": {"name": "r²SCAN, from cells of slightly less and more volume with the shape and atoms relaxed, at 0 K", "program": "dft", "known_error": "In our tests of r²SCAN on three strongly magnetic metals, the net moment's fall with pressure was within 12% of the measured one in two of them, but three times too small in YFe₂, and in 29 crystals whose d ln m/d ln V was 1 or more, another meta-GGA found no magnetic order in half, and typically differed by a factor of two in the rest."}, "caution": "The crystal's structure or ground state is in some doubt; see the notes after the results.", "values": {"log_moment_slope_with_log_volume": 0.56, "hydrostatic_bulk_modulus_GPa": 27.5}, "structure": {"cell": {"a": 12.245, "b": 4.725, "c": 12.432, "beta": 115.52}, "sites": [["Ba", "4i", 0.0954, 0, 0.3916], ["Ba", "4i", 0.2993, 0, 0.8617], ["Ag", "4i", 0.0406, 0, 0.9096], ["Ag", "4i", 0.394, 0, 0.3808], ["Ga", "4i", 0.433, 0, 0.1774]], "relaxed_in": "r²SCAN", "starting_structure": "a calculated one from the Alexandria database"}, "ground_state": {"method": "r²SCAN", "program": "dft", "energy_above_hull_meV_per_atom": 66, "magnetic_order": "ferromagnetic", "kind_of_order_is_decided_in_this_method": false}, "notes_on_the_results": {"notes": ["With 2% less and more volume (steps of 0.02 in ln V), and the shape and atoms relaxed, in the same magnetic order, the pressure changes by +0.57 and −0.53 GPa, which is a bulk modulus of 27.5 GPa. Each 1% of volume changes a by 0.34%, b by 0.24% and c by 0.28%, and the angles too.", "The integral of the spin density's size, which is 0.11 μB per atom, changes by −1.28% when squeezed and by +0.98% when stretched, so d ln m/d ln V is 0.56. The net moment changes by −0.007 and +0.005 μB per formula unit.", "The remaining notes are on the crystal's structure and ground state.", "The magnetic order is undecided, since a rougher run with opposed spins, which are slight within the atomic spheres, ended near or below parallel spins and wasn't followed up. DFT often gives a metal weak moments that the real one lacks, so this one's may not be real."]}, "run_times": {"this_property": ["r²SCAN relaxation in a fixed cell, 9 runs (10 atoms, 288 k-points, spin-polarised): from 49 s (2 steps) to 1.7 min (3 steps) on 16 vCPUs (Intel Xeon), summing to 11 min."]}}